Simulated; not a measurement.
{"formula": "Cs2BeO2", "space_group": "C2/m", "property": "spin–orbit splittings at the band edges", "method": {"name": "r²SCAN with spin–orbit coupling", "program": "dft", "known_error": "In our tests on 11 semiconductors with no atom heavier than tellurium, r²SCAN's split-off energies were typically 5% under the measured ones (in Carrier and Wei, arXiv:cond-mat/0403409), while its gaps are usually too narrow, and its spin splittings have had only one test against measurement (Sakano et al., arXiv:1205.3005)."}, "notes": ["The bands, and so the gap, were made self-consistent with spin–orbit coupling, with no atom moved.", "The crystal has an inversion, which with time reversal keeps every level twofold, so no band's spins are split.", "Coordinates of k are in the reciprocal axes of the conventional cell.", "The remaining notes are on the crystal's structure and ground state.", "The gap in r²SCAN is typically 20 to 30% too narrow, by our tests."], "values": {"r²SCAN_gap_without_the_coupling_eV": 2.99, "r²SCAN_gap_with_the_coupling_eV": 2.99, "valence_top_at": "zone-boundary point k = (0, 0, 0.5)", "conduction_bottom_at": "Γ", "valence_spin_splitting_meV": 0, "valence_spin_splitting_coefficient_α_eV_Å": 0, "conduction_spin_splitting_meV": 0, "conduction_spin_splitting_coefficient_α_eV_Å": 0}, "structure": {"cell": {"a": 12.461, "b": 5.927, "c": 8.653, "beta": 133.9}, "sites": [["Cs", "4i", 0.1224, 0, 0.3039], ["Cs", "4i", 0.2811, 0, 0.8805], ["Be", "4i", 0.4712, 0, 0.585], ["O", "4i", 0.3681, 0, 0.3304], ["O", "4i", 0.4246, 0, 0.7053]], "relaxed_in": "r²SCAN", "starting_structure": "a calculated one from the Alexandria database"}, "ground_state": {"method": "r²SCAN", "program": "dft", "energy_above_hull_meV_per_atom": 0, "magnetic_order": "none"}, "notes_on_the_results": {"notes": ["Without the coupling, neither edge is a threefold level that lies clear of the other bands, so no split-off energy is given."]}, "run_times": {"this_property": ["r²SCAN+SOC single point with band energies (10 atoms, 45 k-points, with a search for the band edges over many further k-points): 19 s on 16 vCPUs (Intel Xeon)."]}}